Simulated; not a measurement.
{"formula": "SrCa2Cu2Si2", "space_group": "R-3m", "property": "Bader charges", "method": {"name": "r²SCAN, with Bader's analysis of the density", "program": "our DFT code", "known_error": "In our tests on over 100 crystals, our DFT code's and VASP's mean charges of an element differed by 0.01 e in the median, and by about 0.3 e at most, in perchlorates, where our DFT code's match a calculation with all the electrons."}, "notes": ["A Bader charge is not an oxidation state: in a salt it's usually smaller, and in an alloy it also counts how the atoms share the space.", "Our own script averages the atoms' charges, and gives any maximum of the density on a bond between two like atoms of a non-metal or metalloid to those atoms.", "Electrons between the atoms, as in an electride, count as an atom's unless the density has a maximum there."], "caution": "The crystal's structure or ground state is in some doubt; see the notes after the results.", "structure": {"cell": {"a": 4.312, "c": 30.235}, "sites": [["Sr", "3a", 0, 0, 0], ["Ca", "6c", 0, 0, 0.1242], ["Cu", "6c", 0, 0, 0.4058], ["Si", "6c", 0, 0, 0.2593]], "relaxed_in": "r²SCAN", "starting_structure": "a calculated one from the Alexandria database"}, "values": {"mean_charges_e": {"Sr": 1.4, "Ca": 1.27, "Cu": -0.61, "Si": -1.36}, "mean_basin_volumes_Å3": {"Sr": 19.7, "Ca": 16.4, "Cu": 22.2, "Si": 32.6}}, "ground_state": {"method": "r²SCAN", "program": "our DFT code", "energy_above_hull_meV_per_atom": 45, "magnetic_order": "ferromagnetic", "kind_of_order_is_decided_in_this_method": false}, "notes_on_the_results": {"notes": ["The remaining notes are on the crystal's structure and ground state.", "The magnetic order is undecided, since no order with opposed spins was tried. DFT often gives a metal weak moments that the real one lacks, so this one's may not be real."]}, "run_times": {"this_property": ["Our DFT code, r²SCAN single point with Bader charges (7 atoms, 675 k-points, spin-polarised): 25 s on 16 vCPUs (AMD EPYC)."]}}